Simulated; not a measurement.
{"step": "Rh(hfac)(CO)2* → Rh(CF3C(O)CC(CF3)O)(CO)2* + H*", "covered_by": "Si*, 16 in the cell, or 10.2 a nm²", "abbreviations": {"hfac": "hexafluoroacetylacetonate, C5HO2F6"}, "face": "Rh(111)", "about": "Part of a network of reactions for the thermal atomic layer deposition of Rh on itself. The slab was cut from the crystal at rev-vdW-DF2's lattice (a = 3.811 Å), and is 6.6 Å thick, with its lowest 50% of atoms held. In rev-vdW-DF2's tests of this slab with Cl, CO and an adatom, a finer k-mesh than the energies' moved an energy of adsorption by up to 0.01 eV (0.6%), a wider cell (where the site was the same) by 0.04 eV (2.1%), and more held layers by 0.06 eV (3.0%), where the percentages are of those energies' mean size. The clean slab has no moment in rev-vdW-DF2, but r²SCAN+rVV10 has a magnetic state that is 3 meV an atom lower, which isn't used.", "method": "Plane-wave PAW DFT in our DFT code. rev-vdW-DF2 made the structures and vibrations, from starts that learned potentials proposed, and r²SCAN+rVV10, optB88-vdW and RPBE are single points on those structures. optB88-vdW is close kin to rev-vdW-DF2, so their agreement shows little. RPBE has no dispersion, so it binds large fragments too weakly, to the slab and to each other. A star marks what is adsorbed. Energies are electronic, with no zero-point energy unless they say so. PET-MAD ran with D3 dispersion. The slab is Rh100, with its lowest 50 atoms held, in a cell of 1.57 nm² by 27.5 Å, with a dipole correction. Its k-mesh is 2×2 shifted for structures and 3×3 for energies, which are extrapolated from a Gaussian smearing of 0.2 eV. Each energy had a search for lower electronic states. rev-vdW-DF2's also tested for a magnet, and the other methods have spin only where it found one. In a bond or a structure the slab's atoms are marked (s) and the layer's (l), and z is from the slab's highest atom under the layer alone. Atoms count as bonded within 1.22 times the sum of their covalent radii plus 0.1 Å, and hollows of different stacking aren't told apart. Wavenumbers are with the slab held still, so by the reduced mass the stretch of a bond to one of its atoms is too low, by up to about half where that atom is much the lighter. The layer is held still too, so the stretch of a heavy atom's bond to one of its light atoms can be several times too low. The layer serves as the surface. Its atoms stay near their places in the lowest arrangement found in which all touch the slab, and none of the slab's moves by over about 1.8 Å. Each energy is taken against that layer alone. Whatever the equation names is added to the whole layer. Whether such a layer would form, or last at a process's temperature, isn't tested here. Each reactant and product is at its lowest found, in a cell of its own with the whole layer.", "the_layer_alone_in_rev-vdW-DF2": {"copies_by_their_bonds": {"Si to 3 Rh": 16}, "contacts_of_bonding_length_between_copies": {"Si–Si": 19}}, "search": "The learned potential PET-MAD began 18 scans and 40 guesses with the bonds half made, and refined the lowest. DFT tried 2 of its lowest paths, and a lower one may exist. Moves between sites are taken to be faster than the step.", "known_errors": ["Against 15 barriers of small molecules on Ru, Rh, Ir and NiAl, derived from measurements (three are those of functionals that match molecular beams, one of them RPBE), the mean absolute error was 0.41 eV (46% of the mean size) in rev-vdW-DF2, 0.50 (55%) in r²SCAN+rVV10, 0.35 (39%) in optB88-vdW and 0.16 (18%) in RPBE. On average rev-vdW-DF2 put the 7 from the gas 0.56 eV (77%) too low, the 5 splittings on the surface 0.29 eV (31%) too low and the 3 recombinations 0.28 eV (22%) too high. In rev-vdW-DF2, 29 differences between them of over 0.2 eV (0.87 on average) were 58% off, and 86% had the right sign. So rev-vdW-DF2 missed our pass mark (0.2 eV and 25%, with differences under 50% off and 85% right in sign). RPBE met it. Trends between faces are barely tested. No measured case had a halogen, a precursor or a large ligand, or was on Mo or a silicide.", "In all 26 whole reactions that were checked against tabulated enthalpies (of metal halides, carbonyls and RuO₄), all four methods put the way from the gaseous precursor to the film too far uphill, by a mean 1.6 to 1.9 eV a molecule (47% to 57% of the mean size). Their spread doesn't show this error, and how it's shared among the steps is unknown.", "That check is of clean faces. Among spectators only two values were checked, water's binding among O on Ru and CO's barrier to burning among O on Rh (with 0.44 of a layer, against the measured 0.5), and the mean absolute error was 0.18 eV (20% of the mean size) in rev-vdW-DF2, 0.33 (37%) in r²SCAN+rVV10, 0.18 (21%) in optB88-vdW and 0.27 (30%) in RPBE. These are too few for a pass.", "A lower arrangement may exist. A fragment that is no step's reactant has seldom had such a start.", "Of 161 random states and tops on covered faces, a search twice as long from another seed found one lower by over 0.1 eV for 29 (18%), by 1.12 eV at most, and only a higher one for 25. It found one for 1 of the 2 that had none.", "In 14 random cases with no spin in the narrower cells, VASP's r²SCAN+rVV10 gave the saddles' heights over their two ends within 0.008 eV of this program's on average (1.0% of their mean size), and 0.04 eV at worst."], "outcome": "The top is a saddle that was converged on DFT's forces, with a negative curvature along its mode. DFT relaxations from its two sides gave the structures before and after it. Those could stop at 0.05 eV/Å, so either may be a shelf and no true minimum.", "top_above_the_reactants_eV": {"covered": {"rev-vdW-DF2": 0.71, "r²SCAN+rVV10": 0.75, "optB88-vdW": 0.85, "RPBE": 0.77, "range": "0.14 eV, 18% of their mean size (0.14 eV without RPBE)"}, "clean": {"rev-vdW-DF2": 1.36, "r²SCAN+rVV10": 1.48, "optB88-vdW": 1.49, "RPBE": 1.28}}, "top_above_the_free_molecule_eV": {"covered": {"rev-vdW-DF2": -2.27, "r²SCAN+rVV10": -3.08, "optB88-vdW": -2.3, "RPBE": -0.3, "range": "2.78 eV, 140% of their mean size (0.81 eV without RPBE)", "signs": "agree"}, "clean": {"rev-vdW-DF2": -2.02, "r²SCAN+rVV10": -2.78, "optB88-vdW": -1.92, "RPBE": 0.88}}, "rise_of_the_top_from_the_clean_face_eV": {"rev-vdW-DF2": -0.25, "r²SCAN+rVV10": -0.3, "optB88-vdW": -0.37, "RPBE": -1.18, "range": "0.93 eV, 177% of their mean size (0.12 eV without RPBE)", "signs": "agree"}, "rates": {"about": "By transition-state theory, at kT/h over the highest in free energy of the top and the two sides, with no tunnelling, diffusion or count of equivalent paths. Where two fragments meet, a constant is per site, and is to be multiplied by both coverages. The adsorbate's atoms vibrate harmonically on a rigid slab, with imaginary modes and those under 50 cm⁻¹ raised to that, which understates the entropy of what is loosely bound. They leave out the layer's own vibrations and the entropy of its arrangements. The products apart have no energy here, so no rise to them is counted.", "°C": [200, 300, 400], "forward": {"rev-vdW-DF2_zero_point_change_to_the_top_eV": -0.2, "rev-vdW-DF2_prefactor_over_the_top_at_300_°C_per_s": "3.6e+12", "log10_rate_constant_per_s": {"rev-vdW-DF2": [7.0, 8.1, 8.8], "r²SCAN+rVV10": [6.6, 7.7, 8.5], "optB88-vdW": [5.5, 6.8, 7.7], "RPBE": [6.4, 7.5, 8.3], "range": [1.5, 1.3, 1.1], "range_without_RPBE": [1.5, 1.3, 1.1]}}, "from_the_gas": {"about": "Of an ideal gas that is trapped at every collision, and then either leaves or takes this step, on 15 sites a nm².", "collisions_per_site_and_s_at_10_Pa": [4200.0, 3800.0, 3500.0], "log10_chance_per_collision": {"rev-vdW-DF2": [0.0, 0.0, 0.0], "r²SCAN+rVV10": [0.0, 0.0, 0.0], "optB88-vdW": [0.0, 0.0, 0.0], "RPBE": [-1.4, -2.1, -2.6], "range": [1.4, 2.1, 2.6], "range_without_RPBE": [0.0, 0.0, 0.0]}}}, "in_rev-vdW-DF2": {"apart": {"Rh(hfac)(CO)2*": "Rh to 1 Si; O to 1 Si (×2); C to 1 Si"}, "along_the_path": {"before": {"eV_against_the_top_on_the_structures_mesh": -0.28, "parting_C8–H9_Å": 1.14, "bonded": "Rh to 3 Si; C to 1 Si (×2); O to 1 Si"}, "top": {"eV_against_the_top_on_the_structures_mesh": 0.0, "parting_C8–H9_Å": 1.55, "bonded": "Rh to 3 Si; C to 1 Si (×2); H to 1 Si; O to 1 Si"}, "after": {"eV_against_the_top_on_the_structures_mesh": -0.6, "parting_C8–H9_Å": 2.95, "bonded": "Rh to 3 Si; C to 1 Si (×2); H to 1 Si; O to 1 Si"}}, "at_the_top": {"bonds_to_the_slab_Å": {"Rh1–Si(l)": [2.33, 2.42, 2.54], "C8–Si(l)": [1.98], "H9–Si(l)": [1.65], "C10–Si(l)": [2.03], "O11–Si(l)": [1.68]}, "own_bonds_Å": {"Rh1–C2": 1.96, "C2–O3": 1.15, "Rh1–C4": 1.97, "C4–O5": 1.14, "Rh1–O6": 2.15, "O6–C7": 1.27, "C7–C8": 1.43, "C8–C10": 1.53, "C10–O11": 1.45, "C10–C12": 1.54, "C12–F13": 1.35, "C12–F14": 1.35, "C12–F15": 1.35, "C7–C16": 1.56, "C16–F17": 1.35, "C16–F18": 1.35, "C16–F19": 1.35}, "bader_charge_e": -2.84, "bader_charges_e": {"Rh1": -0.04, "C2": 1.0, "O3": -1.09, "C4": 1.01, "O5": -1.1, "O6": -1.05, "C7": 0.82, "C8": -0.64, "C10": -0.03, "O11": -1.27, "C12": 1.76, "F13": -0.62, "F14": -0.63, "F15": -0.64, "C16": 1.78, "F17": -0.62, "F18": -0.63, "F19": -0.61}, "work_function_eV": {"the_layer_alone": 5.13, "with_it": 5.33}, "wavenumbers_cm-1": "912i 29 34 46 54 57 60 73 79 98 100 117 135 155 163 172 197 211 224 257 284 325 332 345 365 378 386 395 410 423 481 497 513 537 538 555 615 673 682 702 752 767 807 881 921 1002 1074 1088 1109 1127 1148 1194 1258 1289 1464 2023 2049", "structure_Å": "Rh1 0.00 0.00 3.58; C2 -1.32 -1.07 4.54; O3 -2.02 -1.68 5.21; C4 -0.11 1.74 4.50; O5 -0.18 2.76 5.01; O6 1.55 -0.78 4.86; C7 2.13 -1.88 4.67; C8 1.95 -2.72 3.52; H9 3.40 -2.51 3.01; C10 1.90 -4.24 3.42; O11 0.50 -4.63 3.30; C12 2.42 -5.14 4.56; F13 2.02 -4.72 5.78; F14 1.95 -6.41 4.40; F15 3.77 -5.23 4.55; C16 3.27 -2.02 5.72; F17 3.91 -0.83 5.82; F18 4.20 -2.93 5.40; F19 2.77 -2.32 6.94; Si(l) 1.42 0.68 1.74; Si(l) 0.84 -1.90 2.11; Si(l) -1.27 0.58 1.71; Si(l) 4.33 -2.44 1.64; Si(l) 2.77 -4.80 1.68; Si(l) -0.02 -4.92 1.73"}}, "notes": ["Rh(hfac)(CO)2* is bound differently on the clean face (Rh to 3 Rh; C to 1 Rh (×5); O to 1 Rh), so the two faces' values are of unlike states.", "The two faces' tops are bound in unlike ways, so their difference includes a change of path."], "notes_on_the_results": {"doubts": ["Rh(hfac)(CO)2* moves an atom of the slab or the layer by 1.2 Å, so it doesn't simply lie on the face as that was cut.", "The top moves an atom of the slab or the layer by 1.27 Å, so it doesn't simply lie on the face as that was cut."]}, "run_times": ["a search for a fragment's layers with the learned potential PET-MAD (133 atoms): 6,800 s on 16 vCPUs (Intel Xeon).", "anneals by molecular dynamics, and relaxations with a learned potential, and not DFT (116 atoms): 136 s on one shared H100.", "relaxations with a learned potential, and not DFT (116 atoms): 2 s on one shared H100.", "rev-vdW-DF2 relaxation of a slab in our DFT code, 5 runs (116 atoms): 105 to 166 s each on 16 vCPUs (AMD EPYC, Intel Xeon).", "rev-vdW-DF2 single point on a slab in our DFT code, with a search for lower electronic states, 3 runs (116 atoms): 72 to 1,750 s each on 16 vCPUs (AMD EPYC, Intel Xeon).", "a search for a fragment's poses with the learned potential PET-MAD (135 atoms): 3,705 s on 16 vCPUs (AMD EPYC).", "a search for a step's saddles with the learned potential PET-MAD (135 atoms): 3,497 s on 16 vCPUs (AMD EPYC).", "rev-vdW-DF2 search for a saddle and its ends in our DFT code, with the learned potential PET-MAD choosing the steps (135 atoms): 4,977 s on 16 vCPUs (Intel Xeon).", "r²SCAN+rVV10 single point on a slab in our DFT code, with a search for lower electronic states, 2 runs (116 to 135 atoms): 925 to 1,183 s each on 16 vCPUs (Intel Xeon).", "optB88-vdW single point on a slab in our DFT code, with a search for lower electronic states, 2 runs (116 to 135 atoms): 141 to 287 s each on 16 vCPUs (Intel Xeon).", "RPBE single point on a slab in our DFT code, with a search for lower electronic states, 2 runs (116 to 135 atoms): 180 to 378 s each on 16 vCPUs (Intel Xeon).", "a run of our DFT code that needed more memory (135 atoms): 808 s on 16 vCPUs (Intel Xeon).", "rev-vdW-DF2 single point on a slab in our DFT code, with a search for lower electronic states (135 atoms): 801 s on 32 vCPUs (AMD EPYC).", "rev-vdW-DF2 force constants of an adsorbate by finite differences in our DFT code, 4 runs (135 atoms): 1,666 to 2,731 s each on 16 vCPUs (AMD EPYC, Intel Xeon)."]}